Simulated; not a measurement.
{"formula": "ZnAsF5", "space_group": "C2/c", "property": "point defect", "of": {"defect": "As vacancy"}, "method": {"name": "r²SCAN supercell at one k-point, searched from several starting structures in PBEsol, corrected for its size, and set against HSE06's band edges", "program": "VASP 6.6.1, with our DFT code for the band edges and the permittivity, and pydefect 0.10.1 for the correction"}, "notes": ["Charges from +3 to −3 were calculated, in a supercell of 70 atoms whose images lie 9.5 Å apart. There, at one mean-value k-point, away from Γ, VASP relaxed 32 defect structures with PBEsol, and then, with r²SCAN, the best at each charge that the defect held. A relaxation stops, often at its first step in the second functional, once it is predicted to gain under 4 meV more in the first or 8 meV in the second, and that gain is counted. One that runs out of steps may have up to 50 meV left. The size correction (after Kumagai and Oba) uses a static permittivity of 8 to 22 by axis.", "Each charge's spin was chosen at a k-point that splits degenerate levels, and in PBEsol unless another came close there, so a higher one may be the true one. Only the nearest neighbours are listed, so longer bonds may be left out.", "The remaining notes are on the crystal's structure and ground state.", "The gap of a halide in r²SCAN is typically 25 to 35% too narrow, by our tests."], "caution": "Some of these results are doubtful; see the notes after them.", "values": {"stable_charges": null, "transition_levels": null, "formation_energy_with_fermi_level_at_valence_band_top_eV": null, "formation_energy_with_fermi_level_in_mid_gap_eV": null}, "structure": {"cell": {"a": 7.144, "b": 7.391, "c": 7.218, "beta": 102.6}, "sites": [["Zn", "4a", 0, 0, 0], ["As", "4e", 0, 0.441, 0.25], ["F", "4e", 0, 0.9152, 0.25], ["F", "8f", 0.1027, 0.2704, 0.1307], ["F", "8f", 0.2216, 0.4242, 0.4632]], "relaxed_in": "r²SCAN", "starting_structure": "a calculated one from the Alexandria database"}, "ground_state": {"method": "r²SCAN", "program": "our DFT code", "energy_above_hull_meV_per_atom": 96, "magnetic_order": "none"}, "notes_on_the_results": {"notes": ["The band edges are HSE06's, by our DFT code, 6.5 eV apart. Aligned by the mean electrostatic potential, HSE06's valence-band top lies 0.81 eV below r²SCAN's, and its conduction-band bottom 0.47 eV above r²SCAN's, whose gap is 5.25 eV with the supercell's settings. Unless it is said below, a deep level stays put while those edges move, so its depth changes by that edge's shift.", "The defect's levels aren't settled, since at a charge of +3, +1, 0, −1, −2 and −3 the whole cell rearranged. Started from the same rearrangement, the perfect supercell gains nothing that matters in PBEsol, so the rearrangement is the defect's own, and reaches too far for this cell.", "The study goes on without counting those runs of the defect, so none of the numbers below is settled. That leaves no calculated state at a charge of +3 and −3, though one there may be stable. It may lie far lower, so any formation energy below may be far too high, and any charge beyond those that were calculated is a guess. As the Fermi level rises through the gap, the defect's charge goes from +2 to 0, then −2. (+2/0) lies 1.96 eV above the valence-band top and 4.58 eV below the conduction-band bottom. It takes more than one electron at once (negative U), and there the charge +1 lies 0.40 eV higher. (0/−2) lies 2.43 eV above the valence-band top and 4.10 eV below the conduction-band bottom. It takes more than one electron at once (negative U), and there the charge −1 lies 0.28 eV higher.", "At a charge of −2, with one unpaired electron and 98% of the atoms' spin on two F, its 4 nearest F (at first 1.77 to 1.96 Å away) move by 0.2 to 0.4 Å outwards. At a charge of 0, with one unpaired electron and 98% of the atoms' spin on two F, one F atom nearby moves 1.1 Å, and then has 1 As at 1.69 Å, while 3 other F atoms move 0.7 to 0.8 Å. At a charge of +2, with one unpaired electron and 98% of the atoms' spin on two F, one F atom nearby moves 1.1 Å, and then has 1 As at 1.71 Å, while 5 other F atoms move 0.6 to 0.9 Å.", "Formation energy, not settled: 2.64 eV with the Fermi level in mid-gap (0.40 eV at the valence-band top and −3.89 eV at the conduction-band bottom), under the conditions of growth that favour the defect most, with a chemical potential, counted from the element at 0 K, of −2.28 eV for As, in equilibrium with solid AsF₃ from the Materials Project, solid ZnF₂ from the Materials Project and solid Zn(AsF₆)₂ (structure by analogy). Under the conditions that favour it least, it costs 2.28 eV more. Where the energy is below zero, the defect would form until it had moved the Fermi level. These energies put the crystal 96 meV per atom above its competing phases of other formulas, so it is taken as level with them, which narrows the chemical potentials' range or fixes them.", "At a charge of 0 the defect can capture an electron from the conduction-band bottom, which frees 3.82 eV. Its luminescence isn't settled, since its levels aren't, so these numbers are only for information. The atoms then move, by 7.5 amu^½ Å in mass-weighted distance, and give 2.87 eV to phonons, so the emission peaks at 0.95 eV. Of that relaxation, 0.46 eV is the correction for the cell's size, mostly for the ions' polarisation beyond it. The motion and its forces are only those within the cell. By the forces that set off that motion, the phonons' mean energy is 54 meV, and so the Huang–Rhys factor is 53. That makes the band 0.93 eV wide at half its height in the cold, and 1.05 eV at 300 K. The two states' parabolas cross 0.08 eV up, which is the classical barrier to capture without light. Any error in HSE06's gap passes into these energies. This capture is at the level (0/−1), 2.71 eV above the valence-band top and 3.82 eV below the conduction-band bottom. That isn't among the levels above, since the state at a charge of −1 misses being stable by 0.28 eV where it comes nearest. In that state, with two unpaired electrons and 69% of the atoms' spin on two F and one As, its 4 nearest F (at first 1.77 to 1.96 Å away) move by 0.1 to 0.4 Å outwards.", "At a charge of +3, +1, 0, −1, −2 and −3 at least one starting structure didn't settle, or rearranged the whole cell, and is left out. At a charge of −1 or above, the vacancy's holes can bond the anions around it in many ways. So further starting structures brought those anions together, or moved one towards the empty site. The most promising new structures, if any, were also relaxed in r²SCAN, and count where it finds them clearly lower. A still lower one isn't ruled out.", "These further numbers aren't settled. States at a charge of +3, +1, 0, −1, −2 and −3 aren't counted, since the whole cell rearranged. If they are counted, then by r²SCAN's own states, at +3, +2, +1, 0, −1, −2 and −3, (+1/−3) lies 2.70 eV above the valence-band top, the uncounted state at a charge of +3 misses being stable by 0.56 eV, the uncounted state at a charge of 0 misses being stable by 0.17 eV, the uncounted state at a charge of −1 misses being stable by 0.10 eV and the uncounted state at a charge of −2 misses being stable by 0.50 eV. The formation energy in mid-gap is then 0.65 eV, under the conditions of growth that favour the defect most.", "The remaining notes are on the crystal's structure and ground state.", "The crystal's relaxation moved far from the starting structure."], "on_the_method": {"known_error": "This sort of defect wasn't checked systematically, but donors' levels deeper than 0.1 eV were 0.4 eV from measured ones on average, and anion vacancies' 0.6 eV; formation energies were 0.5 eV off for Schottky and Frenkel pairs, nearly all in halides, and a like calculation of neutral oxygen vacancies was 0.8 eV off."}}, "run_times": {"this_property": ["Our DFT code, r²SCAN single point (14 atoms, 50 k-points): 13 s on 4 vCPUs (Intel Xeon).", "Our DFT code, r²SCAN single point (14 atoms, 240 k-points): 5 s on 16 vCPUs (AMD EPYC).", "Our DFT code, HSE06 single point with band energies (14 atoms, 45 k-points, bands at 6 k-points): 44 s on 16 vCPUs (AMD EPYC).", "Our DFT code, r²SCAN single point with band energies (14 atoms, 96 k-points, bands at 4 k-points): 29 s on 4 vCPUs (Intel Xeon).", "Our DFT code, r²SCAN DFPT Γ-point phonons, permittivity and Born charges with their ground state (14 atoms, 50 k-points, further k-points of its own for the field's response): 20 s on 16 vCPUs (AMD EPYC).", "pydefect, finite-size charge corrections, 40 runs: 2 to 4 s each on 4 vCPUs, summing to 94 s.", "Its runs, timed or not, include those on the perfect crystal, and any on an element, but not those behind its hull of competing phases."]}}